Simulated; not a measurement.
{"formula": "Nb6Cr5Fe", "space_group": "Immm", "property": "Bader charges", "method": {"name": "r²SCAN, with Bader's analysis of the density", "program": "our DFT code", "known_error": "In our tests on over 100 crystals, our DFT code's and VASP's mean charges of an element differed by 0.01 e in the median, and by about 0.3 e at most, in perchlorates, where our DFT code's match a calculation with all the electrons."}, "notes": ["A Bader charge is not an oxidation state: in a salt it's usually smaller, and in an alloy it also counts how the atoms share the space.", "Our own script averages the atoms' charges, and gives any maximum of the density on a bond between two like atoms of a non-metal or metalloid to those atoms.", "Electrons between the atoms, as in an electride, count as an atom's unless the density has a maximum there.", "The remaining notes are on the crystal's structure and ground state.", "r²SCAN puts the magnetic metals Cr, Fe and Co too low in energy beside many of their compounds, so one that has been made can seem unstable, most of all where that element is among its competing phases.", "r²SCAN can give a metal moments that are too large, or that the real one lacks, and can choose the wrong order."], "caution": "The crystal's structure or ground state is in some doubt; see the notes after the results.", "structure": {"cell": {"a": 4.381, "b": 6.188, "c": 13.069}, "sites": [["Nb", "4g", 0, 0.2508, 0], ["Nb", "8l", 0, 0.2496, 0.3337], ["Cr", "2b", 0, 0.5, 0.5], ["Cr", "4i", 0, 0, 0.166], ["Cr", "4j", 0.5, 0, 0.3332], ["Fe", "2c", 0.5, 0.5, 0]], "relaxed_in": "r²SCAN", "starting_structure": "a guess, made by putting other elements into a known structure and scaling its cell"}, "values": {"mean_charges_e": {"Nb": 0.44, "Cr": -0.33, "Fe": -0.97}, "mean_basin_volumes_Å3": {"Nb": 15.5, "Cr": 13.8, "Fe": 15.2}}, "ground_state": {"method": "r²SCAN", "program": "our DFT code", "energy_above_hull_meV_per_atom": 154, "magnetic_order": "ferrimagnetic", "kind_of_order_is_decided_in_this_method": false}, "notes_on_the_results": {"notes": ["The remaining notes are on the crystal's structure and ground state.", "The magnetic order is undecided, since the lowest states are too close to rank with confidence."]}, "run_times": {"this_property": ["Our DFT code, r²SCAN single point with Bader charges (12 atoms, 480 k-points, spin-polarised): 61 s on 16 vCPUs (AMD EPYC)."]}}